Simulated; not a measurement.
{"conductor": "OsAl (CsCl type)", "space_group": "Pm-3m (221)", "shape": "a free-standing wire along [111]", "atoms_in_the_bare_cut's_repeat": "Al5Os5", "nominal_diameter_nm_at_r²SCAN's_lattice": 0.57, "series": ["The wires of OsAl (CsCl type) along [111]"], "about": "The ballistic conductance counts the channels that are open along the current, with the atoms at rest. It's the most that this perfect periodic structure could pass, with ideal contacts, and isn't a resistivity: a real line conducts far less once it's longer than a mean free path, and roughness can scatter its surface's states most.", "method": "Plane-wave PAW DFT in VASP, in r²SCAN, PBEsol and RPBE, at 450 eV, with the datasets Al and Os, about 11 Å of vacuum and no dipole correction. The structure is r²SCAN's, and in PBEsol and RPBE it's scaled evenly to that method's own bulk volume, without being relaxed again. The self-consistent run, which gives the work function, has a Gaussian smearing of 0.06 eV, and k-points that span 60 Å or more. In its fixed potential we took the bands and their slopes at 57 k-points in r²SCAN, on a mesh that is 5 times as fine near the Fermi level. Our own script then continued each level linearly across its cell of that mesh, found the chemical potential at 300 K, and averaged the number of open channels over the electrons' energies. The bulk's values are calculated likewise, along the same direction. The nominal diameter and cross-section are those of a cylinder that holds the conductor's atoms at the bulk's mean volume for an atom. The excess energy is at 0 K, over as much of the bulk crystal as its atoms make. 1 fΩ m² is 10⁻¹⁵ Ω m², and one quantum is 77.5 µS.", "structure_found_by": "Of the round cuts of about this diameter through the crystal, we took the one that breaks the fewest bonds for its girth and keeps near the formula, by a count of bonds and not by DFT. It keeps r²SCAN's bulk lattice along its axis, in the shortest repeat. PBEsol relaxed all its atoms, both as cut and from a shaken start with no symmetry. The shaken one ended 0.260 eV lower, and r²SCAN then relaxed that. Longer repeats and other packings weren't searched, so it needn't be the lowest form, and a real wire might reconstruct or break up. r²SCAN's relaxation has 0.1 eV of smearing, and k-points that span 80 Å or more. With those it also tried a start with parallel moments and one with mixed signs. The cell is 0.042 eV lower with moments, so it was relaxed again with them, and the other methods start from those. Each method's final run also started from larger moments, whose state is taken, with no further relaxation, if it's over 3 meV lower. r²SCAN was also searched again with its final run's settings, from parallel and mixed moments, and the lowest settled state is taken if it's over 3 meV lower, in that method alone and with no further relaxation. Another magnetic order may be lower still.", "tests": "Our sums gave free electrons' exact conductance within 1% in one, two and three dimensions, but they can miscount at a node or a small gap, usually upwards, unless the mesh there is very fine. Several metals' bulk conductances are within about 1% of those that a second code, our DFT code, gave by another method, and CoSi's and CuAl2's within 3%. A finer mesh moved most tested bulks' by at most about 1%. In six wires, of Cu, Ru, Mo, NiAl, CoSi and NbAs, a cutoff of 600 eV, 5 Å more vacuum or denser k-points in the self-consistent run moved r²SCAN's conductance by at most 1.3%, its excess energy by 0.2% and its work function by 0.09 eV (2%). Two other settings matter more. ", "lab_check": "The conductance hasn't been checked against measurements. The work functions missed our check, on 24 clean faces of ten elements, in films of 1.5 nm or more, against Derry, Kern and Worth's recommended values (as arXiv:1902.07811 quotes them). On average r²SCAN's were 0.28 eV (5.9%) off, PBEsol's 0.20 eV (4.2%) and RPBE's 0.41 eV (8.7%), mostly too low, where our mark was 5%. Their changes between faces were 38 to 43% off, against a mark of 35%, though about 89% had the right sign.", "doubts": ["Some of these results are doubtful; see the notes after them."], "results": {"r²SCAN": {"ballistic_conductance_along": {"[111]": {"in_quanta_of_2e2_over_h": 2.01, "per_area_of_the_cross_section_per_fOhm_m2": 0.6, "the_bulk's_per_fOhm_m2": 1.38, "over_the_bulk's": 0.435, "quanta_with_the_chemical_potential_shifted_by_eV": {"-0.2": 2.79, "-0.1": 2.25, "+0.1": 2.14, "+0.2": 2.32}, "percent_in_the_up_spin": 50, "conductivity_over_the_bulk's_if_all_states_had_one_lifetime": 0.234}}, "density_of_states_at_the_chemical_potential_per_eV_and_atom_of_the_conductor": 0.397, "the_bulk's_density_of_states": 0.623, "work_function_eV": 4.58, "excess_energy_eV_per_atom": 1.65, "excess_energy_per_nominal_surface_J_m2": 2.82, "moments_in_the_atoms'_spheres_muB": {"least": -0.22, "most": 0.45, "sum": 0.85}}, "PBEsol": {"lengths_scaled_by": 0.9991, "ballistic_conductance_along": {"[111]": {"in_quanta_of_2e2_over_h": 2.56, "per_area_of_the_cross_section_per_fOhm_m2": 0.766, "the_bulk's_per_fOhm_m2": 1.39, "over_the_bulk's": 0.55, "quanta_with_the_chemical_potential_shifted_by_eV": {"-0.2": 2.68, "-0.1": 2.27, "+0.1": 2.35, "+0.2": 1.86}, "percent_in_the_up_spin": 50, "conductivity_over_the_bulk's_if_all_states_had_one_lifetime": 0.207}}, "density_of_states_at_the_chemical_potential_per_eV_and_atom_of_the_conductor": 0.877, "the_bulk's_density_of_states": 0.643, "work_function_eV": 4.58, "excess_energy_eV_per_atom": 1.671, "excess_energy_per_nominal_surface_J_m2": 2.86, "moments_in_the_atoms'_spheres_muB": {"least": 0.0, "most": 0.14, "sum": 0.38}}, "RPBE": {"lengths_scaled_by": 1.0117, "ballistic_conductance_along": {"[111]": {"in_quanta_of_2e2_over_h": 2.21, "per_area_of_the_cross_section_per_fOhm_m2": 0.645, "the_bulk's_per_fOhm_m2": 1.35, "over_the_bulk's": 0.476, "quanta_with_the_chemical_potential_shifted_by_eV": {"-0.2": 2.8, "-0.1": 2.49, "+0.1": 2.53, "+0.2": 1.89}, "percent_in_the_up_spin": 51, "conductivity_over_the_bulk's_if_all_states_had_one_lifetime": 0.206}}, "density_of_states_at_the_chemical_potential_per_eV_and_atom_of_the_conductor": 0.648, "the_bulk's_density_of_states": 0.683, "work_function_eV": 4.44, "excess_energy_eV_per_atom": 1.409, "excess_energy_per_nominal_surface_J_m2": 2.35, "moments_in_the_atoms'_spheres_muB": {"least": -0.01, "most": 0.21, "sum": 0.56}}, "PBEsol+SOC": {"no_result": "It's magnetic in PBEsol, and we added spin–orbit coupling only where there are no moments."}}, "agreement_on_the_conductance_per_area": {"[111]": {"range_across_methods_as_percent_of_their_mean": 25, "it_is": "below the bulk's in every method"}}, "inside_the_wire": {"about": "In r²SCAN. The shares of the conductance along [111] weigh each state by its projections on the atoms' spheres, which favour d orbitals.", "a_bond_joins_atoms_of_the_ideal_cut_within_A": 3.12, "percent_of_the_bulk's_bonds_lost": 46, "mean_change_in_a_bond's_length_percent": 0.9, "widest_distance_across_between_nuclei_A": 4.8, "percent_of_atoms_that_lost_a_bond": 100, "percent_of_the_conductance_on_those": 100}, "structure_in_r²SCAN": {"repeat_A": [[5.192, 0.0, 0.0]], "currents'_directions": {"[111]": [1.0, 0.0, 0.0]}, "atoms_A": [["Al", 0.203, 4.031, 5.632], ["Os", 2.835, 3.848, 6.203], ["Os", 4.492, 3.002, 7.887], ["Al", 1.95, 3.059, 8.589], ["Al", 2.848, 5.532, 8.558], ["Os", 0.244, 5.158, 8.208], ["Al", 1.612, 6.308, 6.25], ["Os", 4.171, 6.046, 6.357], ["Al", 3.928, 1.604, 5.721], ["Os", 1.168, 1.957, 6.518]], "their_moments_muB": [0.01, 0.34, 0.45, 0.0, 0.01, -0.14, 0.0, -0.24, 0.0, 0.37]}, "notes_on_the_results": {"doubts": ["An atom moved by 0.7 Å from the ideal cut, so this has partly rebuilt itself, and may no longer have the named faces or the crystal's packing.", "It has moments in r²SCAN, unlike the bulk in these runs. r²SCAN tends to overestimate a metal's moments, so they may be too large or spurious.", "The methods differ by over half on the largest moment, which is part of their spread."]}, "run_times": ["r²SCAN relaxation of a bulk crystal, in VASP (2 atoms): 13 s on 16 vCPUs (AMD EPYC).", "r²SCAN bands of a bulk crystal, in VASP (2 atoms): 427 s on 16 vCPUs (AMD EPYC).", "PBEsol relaxation of a bulk crystal, in VASP, 2 runs (2 atoms): 7 to 10 s each on 16 vCPUs (AMD EPYC, Intel Xeon).", "PBEsol bands of a bulk crystal, in VASP (2 atoms): 176 s on 16 vCPUs (AMD EPYC).", "RPBE relaxation of a bulk crystal, in VASP, 2 runs (2 atoms): 8 to 12 s each on 16 vCPUs (AMD EPYC).", "RPBE bands of a bulk crystal, in VASP (2 atoms): 134 s on 16 vCPUs (Intel Xeon).", "PBEsol bands with spin–orbit coupling of a bulk crystal, in VASP (2 atoms): 697 s on 16 vCPUs (AMD EPYC).", "PBEsol relaxation of a wire, in VASP, 2 runs (10 atoms): 145 to 483 s each on 16 vCPUs (AMD EPYC).", "r²SCAN relaxation of a wire, in VASP, 2 runs (10 atoms): 231 to 513 s each on 16 vCPUs (AMD EPYC, Intel Xeon).", "r²SCAN single point of a wire, in VASP, 5 runs (10 atoms): 191 to 906 s each on 16 vCPUs (AMD EPYC, Intel Xeon).", "r²SCAN bands of a wire, in VASP (10 atoms): 1,140 s on 16 vCPUs (AMD EPYC).", "r²SCAN single point of a bulk crystal, in VASP (2 atoms): 67 s on 16 vCPUs (Intel Xeon).", "PBEsol bands of a wire, in VASP (10 atoms): 492 s on 16 vCPUs (Intel Xeon).", "PBEsol single point of a wire, in VASP (10 atoms): 101 s on 16 vCPUs (AMD EPYC).", "PBEsol single point of a bulk crystal, in VASP (2 atoms): 35 s on 16 vCPUs (AMD EPYC).", "RPBE bands of a wire, in VASP (10 atoms): 664 s on 32 vCPUs (AMD EPYC).", "RPBE single point of a wire, in VASP (10 atoms): 46 s on 32 vCPUs (AMD EPYC).", "RPBE single point of a bulk crystal, in VASP (2 atoms): 24 s on 16 vCPUs (AMD EPYC)."]}